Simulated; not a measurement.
{"material": "amorphous SiO₂/largely crystalline HfO₂ with an oxide layer of 50% Ag and 50% V", "family": "dipole layers between amorphous silica and largely crystalline hafnia", "design": {"dopant": "Ag", "codopant": "V", "share": 50}, "added_cations_1e14_per_cm2": {"Ag": 3.63, "V": 3.63}, "method": "Learned potentials made this structure. NEP89 quenched the two films, and PET-MAD relaxed them, and then, with every mass set to 25 u, melted the middle of the stack at 5000 K, held it at 3200 K for 4.5 ps, cooled it to 1400 K in 9 ps and then to 100 K, and relaxed it. r²SCAN at 500 eV (PAW, Γ point, dipole correction) then relaxed it for up to 12 steps, towards 0.12 eV/Å. Atoms tagged 0 stayed where the potentials put them, and those tagged 2 moved as one body. The undoped stacks' and crystalline oxides' values were calculated beforehand in the DFT code, with the same PAW files. A threshold shift is the vacuum step of a blank, which is the same stack with a layer of HfO₂, less this stack's.", "check_against_measurements": "This method missed its check: for six elements, differences between mean shifts were 0.32 V off, where 0.25 was allowed and predicting no change gives 0.44. That supports a large change's direction, and not its size. The other quantities are unchecked. No measured shift was compared for Ag. No measured shift was compared for V.", "limits": "There is no silicon channel, gate metal or fixed charge, and the layer was put at the interface by hand. The potentials have no explicit long-range electrostatics. PET-MAD's energies favour large dipoles more than r²SCAN's do, so it probably exaggerates differences between layers. The slab's free faces can set its gap. The melt's height is fixed by an assumed volume for each oxide, which the added thickness mostly repeats.", "note": "This is one small glass. Its step scatters from glass to glass by 0.6 to 1.2 V, depending on the layer, so only the mean of many is a prediction. A state's shares are as the DFT code divides it among the atoms, and another division would give other shares.", "zero_of_the_shifts": "The blank only adds HfO₂ to HfO₂, which should shift nothing, yet its vacuum step lies 0.26 ± 0.05 V from that of the stack with no layer, for an unknown cause. So the zero of these shifts is unsure by about that much, and those from the blank were mostly more negative than the measured ones.", "threshold_shift_of_all_cells_V": {"mean": -0.588, "standard_error": 0.077, "cells": 123, "mean_from_the_stack_with_no_layer": -0.32}, "r2SCAN": {"vacuum_step_hafnia_less_silica_eV": -1.156, "slab_gap_eV": 1.904, "highest_filled_state_shares": {"O": 0.37, "Si": 0.01, "Hf": 0.01, "V": 0.04, "Ag": 0.58}, "lowest_empty_state_shares": {"O": 0.26, "Si": 0.01, "Hf": 0.03, "V": 0.66, "Ag": 0.04}, "threshold_shift_V": -0.621, "largest_force_left_eV_per_angstrom": 0.05, "dopants": {"Ag": {"effective_coordination_number": 3.36, "oxygen_bond_angstrom": 2.285, "share_of_its_oxygens_on_Si": 0.31, "share_of_its_oxygens_on_Hf": 0.54}, "V": {"effective_coordination_number": 3.86, "oxygen_bond_angstrom": 1.718, "share_of_its_oxygens_on_Si": 0.31, "share_of_its_oxygens_on_Hf": 0.5}}, "Si_O_Si_bridges": 44, "oxygens_on_one_Si": 8, "O_O_bonds": 0}, "structure_from_the_learned_potentials": {"cell_angstrom": [10.5, 10.5, 30.0], "elements": "O O Si O Si Si Si O O O O Si O O O O O O O Si O Si O Si O Si Si O O Si O Si O O O O O Si O O Si O Si Si O O Si O O O O Si Si O O O Si O Si O O O O O O O O Si O Si Si O O O O O Hf O O Hf Hf Hf O O Hf O O O O O Hf O O Hf Hf Hf Hf O O O O O Hf O Hf O O O Hf O O O O O O O Hf Hf Hf Hf Hf O Hf Hf O O O O O O Hf O O Hf O O O Hf O O Hf O O O V O O O V O O O O O Ag Ag O O O Ag O V Ag V", "tags": "10101110010010010110101010010010010000111011101000000100111001110110001011212111111121122221121212111121122121122222111111212111111121111221111111111111111111111111", "positions_angstrom": [[3.856, 1.356, 10.203], [4.858, 1.587, 7.821], [5.072, 7.006, 9.656], [4.294, 5.002, 6.899], [1.82, 4.584, 13.82], [3.407, 2.245, 11.509], [1.002, 3.781, 11.19], [9.667, 4.363, 6.304], [8.791, 8.791, 8.447], [1.968, 5.035, 10.748], [9.619, 6.216, 7.967], [8.195, 3.984, 6.925], [5.224, 3.745, 14.882], [8.882, 0.385, 5.352], [7.023, 5.058, 6.568], [10.161, 3.704, 10.343], [2.601, 3.229, 6.088], [0.664, 8.055, 20.823], [7.784, 2.571, 10.778], [2.325, 1.642, 6.189], [2.451, 3.5, 14.794], [7.65, 1.052, 6.198], [1.823, 2.403, 11.105], [9.894, 7.629, 8.704], [5.612, 8.688, 12.757], [5.708, 5.776, 7.156], [1.197, 8.036, 6.428], [9.696, 6.234, 12.665], [0.794, 8.129, 8.025], [0.125, 5.529, 6.873], [5.904, 8.296, 10.14], [8.999, 10.402, 8.453], [2.305, 1.253, 7.792], [4.394, 6.286, 10.935], [0.942, 1.291, 5.446], [7.701, 0.554, 7.75], [5.988, 5.991, 8.744], [3.509, 1.893, 8.698], [7.04, 10.409, 11.303], [7.851, 7.819, 11.763], [3.426, 5.14, 11.483], [0.524, 9.231, 5.575], [6.595, 8.846, 11.508], [8.62, 1.312, 14.265], [0.972, 5.688, 14.644], [8.339, 3.732, 8.521], [10.423, 6.74, 13.996], [3.242, 3.494, 8.708], [4.696, 9.592, 7.264], [5.389, 7.23, 6.495], [7.774, 2.646, 6.146], [4.857, 0.524, 6.563], [4.173, 8.086, 7.172], [8.158, 5.295, 10.759], [3.883, 7.493, 8.666], [3.593, 0.827, 5.58], [8.563, 3.842, 10.108], [2.169, 10.335, 14.608], [8.876, 6.65, 11.332], [1.544, 5.079, 7.533], [6.196, 0.616, 5.665], [0.748, 3.971, 12.782], [0.612, 1.046, 17.539], [9.935, 7.284, 10.28], [0.556, 6.672, 5.807], [9.177, 0.478, 9.977], [3.046, 5.411, 13.07], [10.387, 0.167, 5.932], [2.803, 8.039, 6.312], [2.924, 4.26, 7.303], [8.21, 1.038, 11.178], [10.269, 0.291, 7.543], [5.005, 2.7, 21.482], [8.464, 0.908, 21.853], [6.092, 4.467, 22.824], [7.266, 10.058, 20.111], [1.818, 6.213, 23.801], [5.043, 6.261, 21.418], [4.15, 4.515, 19.85], [1.039, 6.234, 20.353], [8.552, 8.037, 19.627], [6.579, 0.446, 16.275], [2.583, 0.95, 20.394], [8.408, 7.934, 21.734], [9.503, 0.965, 23.578], [2.465, 3.004, 18.642], [2.137, 9.448, 18.473], [6.091, 0.967, 22.831], [8.289, 2.714, 23.925], [3.147, 7.965, 23.762], [6.98, 6.219, 22.206], [9.713, 9.6, 19.281], [1.779, 6.306, 18.554], [1.818, 9.711, 23.804], [4.06, 7.974, 21.956], [6.981, 2.716, 22.206], [1.282, 2.599, 20.136], [8.287, 6.209, 23.921], [4.946, 1.069, 19.346], [6.511, 7.846, 19.468], [0.67, 8.152, 13.715], [4.572, 6.776, 17.459], [9.504, 4.465, 23.566], [9.814, 2.767, 19.015], [1.238, 9.834, 20.169], [3.143, 0.963, 23.752], [0.066, 2.707, 22.862], [7.887, 10.463, 14.815], [6.981, 9.717, 22.209], [8.518, 4.48, 21.859], [2.567, 6.202, 21.861], [8.286, 9.711, 23.931], [0.065, 6.212, 22.865], [0.065, 9.711, 22.874], [6.09, 7.967, 22.832], [0.778, 4.46, 24.638], [4.13, 4.451, 21.945], [3.979, 1.004, 21.828], [4.494, 2.832, 18.532], [8.865, 4.362, 19.836], [6.821, 3.797, 16.244], [9.598, 6.3, 19.539], [9.503, 7.965, 23.574], [2.873, 7.732, 17.872], [3.145, 4.467, 23.75], [3.971, 7.959, 19.725], [8.442, 0.592, 17.486], [2.551, 9.54, 21.936], [0.132, 0.998, 20.57], [8.2, 7.597, 17.54], [5.36, 6.062, 19.201], [4.996, 9.723, 21.387], [0.777, 0.965, 24.648], [8.804, 1.04, 19.719], [0.092, 9.28, 16.226], [7.562, 2.692, 20.222], [0.373, 4.364, 20.645], [1.817, 2.712, 23.799], [0.776, 7.959, 24.646], [10.051, 1.336, 15.106], [5.399, 9.593, 19.253], [7.139, 5.548, 20.139], [6.301, 2.159, 17.24], [2.504, 2.944, 21.887], [4.124, 2.422, 14.898], [7.805, 2.579, 14.904], [3.804, 2.347, 16.556], [5.615, 9.612, 17.284], [8.31, 6.354, 16.462], [2.549, 7.944, 15.84], [5.195, 1.038, 14.908], [8.88, 1.231, 12.664], [6.851, 5.931, 15.639], [5.738, 4.451, 17.877], [4.091, 5.836, 15.489], [1.288, 3.17, 16.737], [9.36, 6.905, 15.198], [3.651, 1.767, 13.018], [8.528, 4.797, 17.197], [4.038, 9.972, 13.418], [4.15, 3.704, 11.397], [1.42, 8.991, 15.098], [6.136, 7.349, 14.253], [9.978, 0.402, 16.621]]}, "structure_after_r2SCAN": {"cell_angstrom": [10.5, 10.5, 30.0], "elements": "O O Si O Si Si Si O O O O Si O O O O O O O Si O Si O Si O Si Si O O Si O Si O O O O O Si O O Si O Si Si O O Si O O O O Si Si O O O Si O Si O O O O O O O O Si O Si Si O O O O O Hf O O Hf Hf Hf O O Hf O O O O O Hf O O Hf Hf Hf Hf O O O O O Hf O Hf O O O Hf O O O O O O O Hf Hf Hf Hf Hf O Hf Hf O O O O O O Hf O O Hf O O O Hf O O Hf O O O V O O O V O O O O O Ag Ag O O O Ag O V Ag V", "tags": "10101110010010010110101010010010010000111011101000000100111001110110001011212111111121122221121212111121122121122222111111212111111121111221111111111111111111111111", "positions_angstrom": [[3.848, 1.322, 10.187], [4.858, 1.587, 7.821], [5.052, 6.977, 9.666], [4.294, 5.002, 6.899], [1.788, 4.488, 13.83], [3.351, 2.189, 11.484], [0.963, 3.725, 11.182], [9.667, 4.363, 6.304], [8.791, 8.791, 8.447], [1.917, 4.993, 10.755], [9.619, 6.216, 7.967], [8.195, 3.984, 6.925], [5.153, 3.59, 14.809], [8.882, 0.385, 5.352], [7.023, 5.058, 6.568], [10.106, 3.678, 10.368], [2.601, 3.229, 6.088], [0.489, 7.841, 20.703], [7.729, 2.554, 10.756], [2.325, 1.642, 6.189], [2.436, 3.426, 14.809], [7.65, 1.052, 6.198], [1.784, 2.352, 11.027], [9.894, 7.629, 8.704], [5.65, 8.708, 12.789], [5.708, 5.776, 7.156], [1.197, 8.036, 6.428], [9.659, 6.109, 12.613], [0.794, 8.129, 8.025], [0.125, 5.529, 6.873], [5.882, 8.254, 10.178], [8.999, 10.402, 8.453], [2.305, 1.253, 7.792], [4.352, 6.228, 10.919], [0.942, 1.291, 5.446], [7.701, 0.554, 7.75], [5.988, 5.991, 8.744], [3.509, 1.893, 8.698], [7.043, 10.384, 11.267], [7.865, 7.805, 11.761], [3.375, 5.095, 11.488], [0.524, 9.231, 5.575], [6.607, 8.829, 11.516], [8.632, 1.246, 14.195], [0.89, 5.57, 14.634], [8.339, 3.732, 8.521], [10.375, 6.63, 13.947], [3.242, 3.494, 8.708], [4.696, 9.592, 7.264], [5.389, 7.23, 6.495], [7.774, 2.646, 6.146], [4.857, 0.524, 6.563], [4.173, 8.086, 7.172], [8.104, 5.296, 10.711], [3.883, 7.493, 8.666], [3.593, 0.827, 5.58], [8.518, 3.83, 10.109], [2.126, 10.254, 14.504], [8.86, 6.621, 11.304], [1.544, 5.079, 7.533], [6.196, 0.616, 5.665], [0.744, 3.85, 12.78], [0.627, 0.902, 17.462], [9.934, 7.27, 10.276], [0.556, 6.672, 5.807], [9.185, 0.487, 9.961], [2.991, 5.358, 13.076], [10.387, 0.167, 5.932], [2.803, 8.039, 6.312], [2.924, 4.26, 7.303], [8.195, 1.029, 11.144], [10.269, 0.291, 7.543], [4.886, 2.483, 21.34], [8.335, 0.697, 21.724], [5.974, 4.252, 22.687], [7.157, 9.866, 19.969], [1.699, 5.999, 23.664], [4.925, 6.05, 21.297], [4.066, 4.32, 19.728], [0.908, 6.023, 20.243], [8.468, 7.846, 19.52], [6.597, 0.332, 16.148], [2.439, 0.729, 20.275], [8.291, 7.727, 21.611], [9.384, 0.75, 23.442], [2.403, 2.804, 18.56], [2.003, 9.202, 18.384], [5.972, 0.752, 22.694], [8.17, 2.5, 23.788], [3.028, 7.75, 23.625], [6.862, 6.004, 22.069], [9.604, 9.419, 19.149], [1.675, 6.049, 18.449], [1.699, 9.496, 23.668], [3.95, 7.764, 21.826], [6.862, 2.501, 22.069], [1.164, 2.384, 20.006], [8.168, 5.994, 23.784], [4.81, 0.839, 19.229], [6.42, 7.636, 19.411], [0.651, 8.015, 13.619], [4.495, 6.66, 17.344], [9.386, 4.25, 23.429], [9.709, 2.574, 18.88], [1.092, 9.622, 20.06], [3.024, 0.748, 23.615], [-0.053, 2.492, 22.726], [7.952, 10.362, 14.715], [6.862, 9.502, 22.072], [8.394, 4.272, 21.729], [2.444, 5.993, 21.725], [8.168, 9.496, 23.795], [-0.054, 5.998, 22.728], [-0.054, 9.496, 22.737], [5.972, 7.752, 22.696], [0.659, 4.245, 24.502], [4.018, 4.236, 21.816], [3.862, 0.786, 21.677], [4.418, 2.631, 18.437], [8.759, 4.161, 19.712], [6.74, 3.655, 16.167], [9.478, 6.093, 19.416], [9.384, 7.75, 23.438], [2.739, 7.504, 17.773], [3.026, 4.252, 23.614], [3.87, 7.74, 19.592], [8.44, 0.487, 17.367], [2.425, 9.307, 21.797], [-0.002, 0.802, 20.476], [8.091, 7.432, 17.447], [5.252, 5.878, 19.088], [4.884, 9.507, 21.247], [0.659, 0.75, 24.511], [8.694, 0.85, 19.59], [0.024, 9.206, 16.061], [7.443, 2.489, 20.092], [0.252, 4.154, 20.538], [1.698, 2.497, 23.662], [0.658, 7.744, 24.509], [10.058, 1.336, 15.036], [5.317, 9.378, 19.105], [7.015, 5.314, 20.013], [6.272, 2.002, 17.179], [2.386, 2.734, 21.75], [4.082, 2.247, 14.828], [7.74, 2.455, 14.831], [3.744, 2.097, 16.472], [5.698, 9.464, 17.162], [8.24, 6.205, 16.362], [2.465, 7.838, 15.753], [5.193, 0.896, 14.78], [8.907, 1.212, 12.599], [6.792, 5.786, 15.527], [5.595, 4.294, 17.728], [4.091, 5.73, 15.374], [1.196, 3.195, 16.73], [9.281, 6.829, 15.116], [3.558, 1.672, 12.98], [8.445, 4.642, 17.094], [3.918, 9.814, 13.333], [4.09, 3.653, 11.411], [1.376, 8.9, 14.986], [6.146, 7.332, 14.253], [9.978, 0.339, 16.509]]}, "run_times": ["melt and quench of 2 cells with the learned potential PET-MAD, 64 runs (164 atoms): 2,254 to 5,257 s each on 4 vCPUs (AMD EPYC, Intel Xeon).", "r²SCAN relaxation, 126 runs (164 atoms): 85 to 1,202 s each on 16 vCPUs (AMD EPYC, Intel Xeon).", "HSE06 single point, 4 runs (164 atoms): 884 to 1,703 s each on 16 vCPUs (Intel Xeon)."]}